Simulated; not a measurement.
{"formula": "Ag5F2", "space_group": "C2/m", "property": "orbital make-up of the electronic states", "method": {"name": "r²SCAN, with Löwdin's projections of the states", "program": "our DFT code", "known_error": "In our tests on 61 crystals, our DFT code and VASP agreed within 0.05 eV on a centre and 1 point on a share nine times in ten, but another choice of orbitals often changes a share by 10 to 60% of itself, and typically moves a centre by 0.1 eV, or by 0.3 for an early metal's d and 0.7 for a metal's p."}, "notes": ["Our DFT code projects the states on free atoms' orbitals, made orthogonal by Löwdin's method, and our own script averages over energy, so counts and shares are approximate.", "A shell's centre is the mean energy of the middle 80% of its filled states, over all its element's atoms, and its marks are the means around their 10% and 90% points. Its count includes its share of the bonds, so a formally empty shell has one too.", "What a shell has below the lowest energy that is counted, as in the 2s bands of N, O and F, is left out, so its count can be short.", "Energies are from the Fermi level, and states are counted down to −12 eV. A shell may have gaps between its marks, so its centre is a mean and needn't be a level. Weight in a distant band can pull a mark far out, and the centre too.", "Densities of states are of both spins, and are converged to about 5%, except beside narrow peaks and in dips. Those at the Fermi level are averaged over about 0.1 eV, so beside a steep edge they take in its tail."], "caution": "Some of these results are doubtful; see the notes after them.", "values": {"filled_shells": {"Ag 4d": {"electrons_per_atom": 9.9, "centre_eV": -4.0, "lower_mark_eV": -5.7, "upper_mark_eV": -2.5}, "F 2p": {"electrons_per_atom": 5.7, "centre_eV": -4.5, "lower_mark_eV": -6.3, "upper_mark_eV": -2.2}}, "states_at_the_fermi_level_per_eV_per_atom": 0.16, "mean_states_per_eV_per_atom_in_ranges_from_the_fermi_level": {"−1.5 to 0 eV": 0.15, "−0.3 to 0 eV": 0.17, "0 to 0.3 eV": 0.17, "0 to 1.5 eV": 0.14}, "shares_at_the_fermi_level_percent": {"Ag 4d": 19, "F 2p": 10, "the rest": 71}, "states_at_the_fermi_level_per_eV_per_atom_of_its_element": {"Ag 4d": 0.043, "F 2p": 0.056}}, "structure": {"cell": {"a": 9.884, "b": 2.94, "c": 8.477, "beta": 117.27}, "sites": [["Ag", "2a", 0, 0, 0], ["Ag", "4i", 0.2078, 0, 0.8454], ["Ag", "4i", 0.4294, 0, 0.6828], ["F", "4i", 0.1576, 0, 0.5594]], "relaxed_in": "r²SCAN", "starting_structure": "a calculated one from the Alexandria database"}, "ground_state": {"method": "r²SCAN", "program": "our DFT code", "energy_above_hull_meV_per_atom": 51, "magnetic_order": "none"}, "notes_on_the_results": {"notes": ["Within 1.5 eV of the Fermi level the density of states, per eV and atom and averaged over about 0.1 eV, is highest (0.18) at the upper end of that range. Within 1.5 eV of the Fermi level it is lowest (0.11) at +1.00 eV.", "The rest of the states lies in shells that aren't named, such as most elements' outer s, or in no orbital, as between the atoms. At the Fermi level it is so large that the named shells are a poor description. Most metals' empty p shells aren't projected on, so their neighbours' counts and shares take in part of that weight."]}, "run_times": {"this_property": ["Our DFT code, r²SCAN single point with density of states (7 atoms, 13×13×13 k-mesh, 24×24×24 k-mesh for the density of states): 83 s on 16 vCPUs (AMD EPYC)."]}}